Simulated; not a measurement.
{"formula": "CaCoRhP2", "space_group": "I-4m2", "property": "magnetic ground state among collinear orders", "method": {"name": "r²SCAN", "program": "dft", "known_error": "On metals of V to Ni other than oxides and halides in our tests, it told rightly whether a magnet has a net moment or is an antiferromagnet in 82 of 96, made strong magnets' net moments 14% too large on average, and gave moments to 13 of 22 that have no magnetic order. Its competing phases and elements may have used any of our builds. Put on one zero, their energies agreed within 0.13 meV per atom in nine of ten, but about one magnetic run in fifty ended in another state."}, "notes": ["The moments are spins alone, and a site's is that within a sphere whose radius is about 0.4 of its atom's shortest bond.", "r²SCAN puts the magnetic metals Cr, Fe and Co too low in energy beside many of their compounds, so one that has been made can seem unstable, most of all where that element is among its competing phases.", "Plain r²SCAN's moments in the antiferromagnetic metals that we tested were about right where the measured ones are large, but 1 to 2 μB too high where those are about 2 μB or less. Plain r²SCAN also gives moments, small or large, to many metals that have no magnetic order."], "caution": "Some of these results are doubtful; see the notes after them.", "values": {"magnetic_order": "antiferromagnetic", "kind_of_order_is_decided_in_this_method": true, "net_moment_μB_per_formula_unit": 0.0, "site_moments_μB": {"Co": [1.17, -1.17]}, "list_of_orders": [{"order": "the ground state's order (spins opposed in all of the Co–Co pairs at 3.96 Å and half at 5.54 Å)", "energy_meV_per_magnetic_atom": 0.0}, {"order": "parallel spins", "energy_meV_per_magnetic_atom": 0}, {"order": "spins opposed in none of the Co–Co pairs at 3.96 Å and all at 5.54 Å", "energy_meV_per_magnetic_atom": 10.2}, {"order": "spins opposed in half of the Co–Co pairs at 3.96 Å and 1/4 at 5.54 Å", "energy_meV_per_magnetic_atom": 33}]}, "structure": {"cell": {"a": 3.952, "c": 9.593}, "sites": [["Ca", "2a", 0, 0, 0], ["Co", "2c", 0, 0.5, 0.25], ["Rh", "2d", 0, 0.5, 0.75], ["P", "4e", 0, 0, 0.3764]], "relaxed_in": "r²SCAN", "starting_structure": "a calculated one from the Open Quantum Materials Database"}, "ground_state": {"method": "r²SCAN", "program": "dft", "energy_above_hull_meV_per_atom": 42}, "notes_on_the_results": {"notes": ["By their coarse meshes of k-points, the list's energies can be several meV off.", "Spins are opposed in all of the Co–Co pairs at 3.95 Å and in half at 5.55 Å. The spins form alternating (110) layers, 2.8 Å apart.", "This is the lowest state found from six collinear starts. The list's distances and energies, per Co, are from rougher runs with fewer k-points, on the structure relaxed from parallel spins. With the two compared states relaxed and with the full k-points, this state lies 6.5 meV per Co below parallel spins. The list leaves out further states, from +77 up."]}}